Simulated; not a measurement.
{"material": "Fm-3m TaC(100) on Imma BaAg₂(011)", "family": "joints between two conductors", "design": {"substrate": "BaAg2", "film": "TaC", "fit": 1}, "method": "One abrupt interface between two stoichiometric slabs in vacuum, at 0 K, with the film strained to the substrate. Indices are on the axes of each space group's standard setting. Each crystal was relaxed beforehand in r²SCAN+rVV10 in VASP. The learned potential PET-MAD ranked its faces and endings, and with D3 chose the arrangement, and but for magnetic metals and some other magnets set the film's thinning and inner displacements and each slab's far face, which DFT holds as they are. r²SCAN+rVV10 in our DFT code (PAW, 480 eV, dipole correction) relaxed up to 6 Å on each side of the interface, and the same atoms of each slab alone, for up to three pairs of endings. The values are those of the pair with the highest work of separation less the cost of its two cuts, which is the potential's less what the bare slabs gain in DFT.", "check_against_measurements": {"summary": "The works were compared with published values for 30 pairs. The 6 pairs of solid elements, whose values rest on estimated surface energies, were 0.27 J/m² off (root mean square), but the 24 of a metal on a carbide, nitride or boride, mostly measured as liquid drops and then raised by 28% (the median by which the solid metals' calculated surface energies exceed their liquids' measured surface tensions), were 1.3 J/m² too high on average, and their differences hardly beat predicting none (1.15 against 1.26 J/m²). The work functions of 41 faces, nearly all of elements, were 0.31 eV off, and 0.11 eV too low on average. Works between other compounds, and the distance, are unchecked. About a fifth of the library was added after this comparison: most of its magnets, ordered alloys and semimetals, every crystal of over 24 atoms, and those with Pr, Nd or a noble gas.", "properties": {"work of separation": {"bar": "missed, with an error in a change of 1.18 J/m², against a bar of 0.45 and 1.44 for predicting no change", "least_change_taken_as_resolved": "1.45 J/m²"}, "contact potential": {"bar": "missed, with an error in a change of 0.41 eV, against a bar of 0.30 and 0.82 for predicting no change", "least_change_taken_as_resolved": "0.45 eV"}}}, "warnings": ["Nothing tests how far the two crystals would react in time, or whether this interface could be grown. Other faces, endings or oxygen contents can give very different values."], "caution": "Some of these results are doubtful; see the notes after them.", "substrate": {"formula": "BaAg2", "space_group": "Imma", "lattice_lengths_A": [4.95, 7.989, 8.359], "face": "(011)", "cells_in_the_ending": 1, "outer_planes_before_relaxing": "BaAg, Ag at 1.1 Å, Ag at 2.3 Å", "on_the_relaxed_bare_face": "each element's outermost atom lies at a depth of 0.0 Å for Ba and 0.4 Å for Ag", "bare_work_function_eV": 2.32}, "film": {"formula": "TaC", "space_group": "Fm-3m", "lattice_lengths_A": [4.455, 4.455, 4.455], "face": "(100)", "cells_in_the_ending": 1, "outer_planes_before_relaxing": "TaC, TaC at 2.2 Å", "on_the_relaxed_bare_face": "each element's outermost atom lies at a depth of 0.0 Å for C and 0.2 Å for Ta", "note": "The lattice lengths are the unstrained crystal's, and the bare levels the strained film's.", "bare_work_function_eV": 3.64}, "fit": "12 cells of TaC(100) on 4 of BaAg₂(011), with [011] along [3-11], in 114.5 Å² and 192 atoms; the film is strained by −0.4% and −3.5% in the plane and +0.6% along its normal", "values": {"work_of_separation_J_per_m2": 1.17, "shortest_distance_across_A": 2.26, "contact_potential_eV": 1.32}, "standard_errors": {}, "definitions": {"work_of_separation_J_per_m2": "The energy to part the interface into two relaxed slabs, with the film still strained.", "shortest_distance_across_A": "The shortest distance between an atom of the substrate and one of the film.", "contact_potential_eV": "The film's work function less the substrate's, on the bare faces that join."}, "search": ["the learned potential PET-MAD, with D3's dispersion, relaxed 32 placings, and has a work of separation of 1.18 J/m² for this one", "BaAg₂ ends, before relaxing and in one cell of its face, in BaAg, Ag at 1.1 Å, Ag at 2.3 Å", "TaC ends, before relaxing and in one cell of its face, in TaC, TaC at 2.2 Å"], "other_endings": [], "bonding": "shortest distance across 2.26 Å (C–Ag, the film's atom first); contacts within 1.17 times their covalent radii and 0.7 Å of both atoms' shortest: C–Ag 3.5 per nm² at 2.26–2.56 Å, C–Ba 3.5 per nm² at 2.93–3.15 Å, Ta–Ag 6.1 per nm² at 2.98–3.53 Å, Ta–Ba 5.2 per nm² at 3.45–3.67 Å", "structure": {"cell_A": [[-7.424, 5.781, 0.0], [-4.95, -11.563, 0.0], [0.0, 0.0, 38.4]], "symbols": "Ba Ag Ag Ag Ag Ba Ba Ag Ag Ag Ag Ba Ba Ag Ag Ag Ag Ba Ba Ag Ag Ag Ag Ba Ba Ag Ag Ag Ag Ba Ba Ag Ag Ag Ag Ba Ba Ag Ag Ag Ag Ba Ba Ag Ag Ag Ag Ba Ta C Ta C Ta C Ta C Ta C Ta C Ta C Ta C Ta C Ta C Ta C Ta C Ta C Ta C Ta C Ta C Ta C Ta C Ta C Ta C Ta C Ta C Ta C Ta C Ta C Ta C Ta C Ta C Ta C Ta C Ta C Ta C Ta C Ta C Ta C Ta C Ta C Ta C Ta C Ta C Ta C Ta C Ta C Ta C Ta C Ta C Ta C Ta C Ta C Ta C Ta C Ta C Ta C Ta C Ta C Ta C Ta C Ta C Ta C Ta C Ta C Ta C Ta C Ta C Ta C Ta C Ta C Ta C Ta C Ta C Ta C Ta C", "substrate_atoms": 48, "positions_from_the_learned_potential_A": [[-7.42, -3.6, 7.53], [-7.42, -0.11, 7.96], [-4.95, -1.22, 8.58], [-4.95, -3.75, 9.89], [-7.42, -4.8, 10.87], [-7.43, -1.36, 10.99], [-4.99, -3.96, 13.7], [-4.94, -0.59, 13.21], [-7.44, -1.45, 14.35], [-7.59, -3.25, 16.42], [-5.14, -4.1, 17.28], [-4.86, -0.82, 16.57], [-2.47, -3.6, 7.53], [-2.47, -0.11, 7.96], [-7.42, 4.56, 8.58], [-7.42, 2.04, 9.89], [-2.47, -4.8, 10.87], [-2.48, -1.36, 10.99], [-7.42, 1.81, 13.63], [-7.39, 5.18, 13.21], [-2.45, -1.59, 14.32], [-2.54, -3.34, 16.52], [-7.4, 1.39, 17.08], [-7.38, 4.81, 16.58], [-4.95, 2.18, 7.53], [-9.9, -5.89, 7.96], [-7.42, -7.0, 8.58], [-7.42, -9.53, 9.89], [-4.95, 0.98, 10.87], [-9.9, -7.14, 10.99], [-2.48, 1.77, 13.71], [-7.46, -6.4, 13.2], [-9.88, -7.46, 14.45], [-4.85, 2.6, 17.0], [-2.34, 1.39, 17.29], [-7.39, -6.62, 16.59], [-4.95, -9.38, 7.53], [-4.95, -5.89, 7.96], [-9.89, -1.22, 8.58], [-9.9, -3.75, 9.89], [-4.95, -10.58, 10.87], [-4.95, -7.14, 10.99], [-9.89, -4.0, 13.71], [-9.91, -0.56, 13.22], [-4.97, -7.34, 14.25], [-4.94, -9.21, 16.29], [-9.97, -4.29, 17.31], [-10.1, -0.81, 16.62], [-3.85, -1.38, 30.63], [-6.02, -1.62, 30.87], [-4.16, 0.79, 28.48], [-3.86, -1.38, 28.56], [-3.85, -1.38, 26.3], [-1.69, -1.14, 26.3], [-4.16, 0.79, 24.04], [-3.85, -1.38, 24.08], [-3.86, -1.38, 21.85], [-4.16, 0.79, 21.81], [-4.17, 0.8, 19.74], [-3.87, -1.37, 19.46], [-5.71, -3.79, 30.63], [-7.87, -4.03, 30.87], [-6.02, -1.62, 28.48], [-5.71, -3.79, 28.56], [-5.71, -3.79, 26.3], [-3.54, -3.55, 26.3], [-6.02, -1.62, 24.04], [-5.71, -3.79, 24.09], [-5.71, -3.8, 21.88], [-6.02, -1.62, 21.82], [-6.04, -1.62, 19.77], [-5.71, -3.78, 19.51], [-7.56, -6.2, 30.63], [-9.73, -6.44, 30.87], [-7.88, -4.03, 28.48], [-7.57, -6.2, 28.56], [-7.57, -6.2, 26.3], [-5.4, -5.96, 26.3], [-7.87, -4.03, 24.03], [-7.57, -6.2, 24.08], [-7.57, -6.19, 21.83], [-7.88, -4.03, 21.77], [-7.86, -4.02, 19.66], [-7.56, -6.2, 19.45], [-4.47, 2.96, 30.63], [-6.63, 2.72, 30.87], [-9.73, -6.44, 28.48], [-4.47, 2.95, 28.56], [-4.47, 2.95, 26.3], [-7.26, -8.37, 26.3], [-9.73, -6.44, 24.03], [-4.48, 2.96, 24.09], [-4.48, 2.96, 21.88], [-9.73, -6.44, 21.79], [-9.73, -6.45, 19.71], [-4.46, 2.96, 19.44], [-8.8, 2.48, 30.63], [-3.54, -3.55, 30.87], [-1.69, -1.14, 28.48], [-8.81, 2.47, 28.56], [-8.8, 2.47, 26.3], [-6.64, 2.71, 26.3], [-1.68, -1.14, 24.04], [-8.81, 2.47, 24.09], [-8.8, 2.47, 21.88], [-1.69, -1.14, 21.81], [-1.71, -1.14, 19.74], [-8.8, 2.49, 19.48], [-3.23, -5.71, 30.63], [-5.4, -5.96, 30.87], [-3.55, -3.55, 28.48], [-3.24, -5.72, 28.56], [-3.24, -5.72, 26.3], [-8.49, 0.3, 26.3], [-3.54, -3.55, 24.03], [-3.24, -5.72, 24.09], [-3.23, -5.7, 21.86], [-3.55, -3.55, 21.78], [-3.51, -3.54, 19.68], [-3.22, -5.73, 19.48], [-5.09, -8.12, 30.63], [-7.25, -8.36, 30.87], [-5.4, -5.96, 28.48], [-5.09, -8.13, 28.56], [-5.09, -8.13, 26.3], [-10.35, -2.11, 26.3], [-5.4, -5.96, 24.04], [-5.09, -8.12, 24.1], [-5.1, -8.13, 21.89], [-5.4, -5.96, 21.81], [-5.37, -5.97, 19.74], [-5.09, -8.12, 19.47], [-1.99, 1.03, 30.63], [-4.16, 0.79, 30.87], [-7.26, -8.37, 28.48], [-2.0, 1.03, 28.56], [-2.0, 1.03, 26.3], [-4.78, -10.3, 26.3], [-7.26, -8.36, 24.04], [-2.0, 1.03, 24.09], [-2.0, 1.03, 21.89], [-7.27, -8.37, 21.83], [-7.25, -8.36, 19.76], [-2.0, 1.03, 19.53], [-6.33, 0.55, 30.63], [-8.49, 0.31, 30.87], [-6.64, 2.71, 28.48], [-6.33, 0.55, 28.56], [-6.33, 0.54, 26.3], [-4.16, 0.79, 26.3], [-6.64, 2.72, 24.02], [-6.33, 0.55, 24.09], [-6.33, 0.56, 21.88], [-6.64, 2.71, 21.78], [-6.63, 2.71, 19.7], [-6.32, 0.53, 19.45], [-8.18, -1.86, 30.63], [-10.35, -2.1, 30.87], [-8.49, 0.31, 28.48], [-8.19, -1.86, 28.56], [-8.18, -1.86, 26.3], [-6.02, -1.62, 26.3], [-8.49, 0.31, 24.03], [-8.19, -1.86, 24.09], [-8.19, -1.87, 21.88], [-8.49, 0.3, 21.81], [-8.48, 0.31, 19.73], [-8.2, -1.86, 19.47], [-10.04, -4.27, 30.63], [-4.78, -10.29, 30.87], [-10.35, -2.1, 28.48], [-10.04, -4.27, 28.56], [-10.04, -4.27, 26.3], [-7.88, -4.03, 26.3], [-10.35, -2.1, 24.05], [-10.04, -4.27, 24.1], [-10.04, -4.29, 21.9], [-10.36, -2.11, 21.85], [-10.35, -2.11, 19.8], [-10.05, -4.27, 19.55], [-6.94, 4.89, 30.63], [-1.68, -1.14, 30.87], [-4.78, -10.29, 28.48], [-6.95, 4.88, 28.56], [-6.95, 4.88, 26.3], [-9.73, -6.44, 26.3], [-4.78, -10.3, 24.03], [-6.95, 4.88, 24.07], [-6.95, 4.88, 21.82], [-4.78, -10.29, 21.78], [-4.79, -10.27, 19.7], [-6.95, 4.89, 19.44]], "relaxed_positions_A": [[-7.42, -3.6, 7.53], [-7.42, -0.11, 7.96], [-4.95, -1.22, 8.58], [-4.95, -3.75, 9.89], [-7.42, -4.8, 10.87], [-7.43, -1.36, 10.99], [-4.96, -3.94, 13.73], [-4.94, -0.57, 13.22], [-7.45, -1.46, 14.35], [-7.6, -3.21, 16.46], [-5.14, -4.13, 17.25], [-4.9, -0.8, 16.57], [-2.47, -3.6, 7.53], [-2.47, -0.11, 7.96], [-7.42, 4.56, 8.58], [-7.42, 2.04, 9.89], [-2.47, -4.8, 10.87], [-2.48, -1.36, 10.99], [-7.42, 1.83, 13.66], [-7.4, 5.21, 13.23], [-2.45, -1.56, 14.34], [-2.55, -3.27, 16.55], [-7.43, 1.42, 17.08], [-7.35, 4.83, 16.58], [-4.95, 2.18, 7.53], [-9.9, -5.89, 7.96], [-7.42, -7.0, 8.58], [-7.42, -9.53, 9.89], [-4.95, 0.98, 10.87], [-9.9, -7.14, 10.99], [-2.49, 1.79, 13.74], [-7.46, -6.37, 13.21], [-9.88, -7.45, 14.44], [-4.84, 2.59, 16.98], [-2.35, 1.38, 17.27], [-7.41, -6.59, 16.58], [-4.95, -9.38, 7.53], [-4.95, -5.89, 7.96], [-9.89, -1.22, 8.58], [-9.9, -3.75, 9.89], [-4.95, -10.58, 10.87], [-4.95, -7.14, 10.99], [-9.89, -3.99, 13.75], [-9.92, -0.55, 13.23], [-4.98, -7.35, 14.26], [-4.94, -9.17, 16.35], [-9.97, -4.29, 17.32], [-10.11, -0.77, 16.6], [-3.85, -1.37, 30.64], [-6.02, -1.62, 30.88], [-4.16, 0.79, 28.49], [-3.86, -1.38, 28.57], [-3.85, -1.38, 26.31], [-1.69, -1.14, 26.31], [-4.16, 0.79, 24.04], [-3.85, -1.38, 24.1], [-3.86, -1.39, 21.87], [-4.16, 0.79, 21.83], [-4.17, 0.81, 19.73], [-3.87, -1.37, 19.48], [-5.71, -3.78, 30.64], [-7.87, -4.02, 30.88], [-6.02, -1.62, 28.49], [-5.71, -3.79, 28.57], [-5.71, -3.79, 26.31], [-3.54, -3.55, 26.31], [-6.02, -1.62, 24.04], [-5.71, -3.79, 24.09], [-5.7, -3.8, 21.86], [-6.02, -1.62, 21.82], [-6.04, -1.62, 19.75], [-5.71, -3.78, 19.54], [-7.56, -6.19, 30.64], [-9.73, -6.43, 30.88], [-7.88, -4.03, 28.49], [-7.57, -6.2, 28.57], [-7.57, -6.2, 26.31], [-5.4, -5.96, 26.31], [-7.88, -4.03, 24.04], [-7.57, -6.2, 24.1], [-7.56, -6.19, 21.85], [-7.87, -4.03, 21.8], [-7.87, -4.02, 19.68], [-7.56, -6.2, 19.49], [-4.47, 2.96, 30.64], [-6.63, 2.72, 30.88], [-9.73, -6.44, 28.49], [-4.47, 2.96, 28.57], [-4.47, 2.96, 26.31], [-7.26, -8.36, 26.31], [-9.73, -6.44, 24.04], [-4.47, 2.96, 24.09], [-4.48, 2.96, 21.87], [-9.73, -6.44, 21.8], [-9.74, -6.45, 19.69], [-4.47, 2.96, 19.49], [-8.8, 2.48, 30.64], [-3.54, -3.54, 30.88], [-1.69, -1.14, 28.49], [-8.81, 2.48, 28.57], [-8.8, 2.48, 26.31], [-6.64, 2.72, 26.31], [-1.69, -1.14, 24.04], [-8.8, 2.48, 24.09], [-8.8, 2.48, 21.87], [-1.69, -1.14, 21.81], [-1.71, -1.14, 19.72], [-8.8, 2.49, 19.49], [-3.23, -5.71, 30.64], [-5.4, -5.95, 30.88], [-3.54, -3.55, 28.49], [-3.24, -5.71, 28.57], [-3.23, -5.71, 26.31], [-8.49, 0.31, 26.31], [-3.54, -3.55, 24.04], [-3.23, -5.71, 24.1], [-3.23, -5.7, 21.86], [-3.54, -3.54, 21.8], [-3.52, -3.54, 19.67], [-3.22, -5.72, 19.5], [-5.09, -8.12, 30.64], [-7.25, -8.36, 30.88], [-5.4, -5.95, 28.49], [-5.09, -8.12, 28.57], [-5.09, -8.12, 26.31], [-10.35, -2.1, 26.31], [-5.4, -5.95, 24.04], [-5.09, -8.12, 24.1], [-5.1, -8.12, 21.88], [-5.39, -5.96, 21.81], [-5.38, -5.97, 19.71], [-5.09, -8.12, 19.49], [-1.99, 1.04, 30.64], [-4.16, 0.79, 30.88], [-7.26, -8.36, 28.49], [-2.0, 1.03, 28.57], [-2.0, 1.03, 26.31], [-4.78, -10.29, 26.31], [-7.26, -8.37, 24.04], [-2.0, 1.03, 24.1], [-1.99, 1.03, 21.88], [-7.26, -8.36, 21.83], [-7.25, -8.37, 19.74], [-2.0, 1.03, 19.55], [-6.32, 0.55, 30.64], [-8.49, 0.31, 30.88], [-6.64, 2.72, 28.49], [-6.33, 0.55, 28.57], [-6.33, 0.55, 26.31], [-4.16, 0.79, 26.31], [-6.64, 2.72, 24.04], [-6.33, 0.55, 24.1], [-6.32, 0.56, 21.87], [-6.64, 2.72, 21.81], [-6.63, 2.71, 19.7], [-6.32, 0.54, 19.47], [-8.18, -1.86, 30.64], [-10.35, -2.1, 30.88], [-8.49, 0.31, 28.49], [-8.19, -1.86, 28.57], [-8.18, -1.86, 26.31], [-6.02, -1.62, 26.31], [-8.49, 0.31, 24.04], [-8.18, -1.86, 24.1], [-8.18, -1.86, 21.88], [-8.49, 0.31, 21.82], [-8.48, 0.31, 19.72], [-8.19, -1.86, 19.49], [-10.04, -4.26, 30.64], [-4.78, -10.29, 30.88], [-10.35, -2.1, 28.49], [-10.04, -4.27, 28.57], [-10.04, -4.27, 26.31], [-7.87, -4.03, 26.31], [-10.35, -2.1, 24.05], [-10.04, -4.27, 24.1], [-10.04, -4.29, 21.87], [-10.35, -2.1, 21.83], [-10.35, -2.11, 19.76], [-10.05, -4.27, 19.58], [-6.94, 4.89, 30.64], [-1.68, -1.13, 30.88], [-4.78, -10.29, 28.49], [-6.95, 4.89, 28.57], [-6.95, 4.88, 26.31], [-9.73, -6.44, 26.31], [-4.78, -10.29, 24.04], [-6.95, 4.89, 24.09], [-6.95, 4.88, 21.85], [-4.78, -10.29, 21.81], [-4.79, -10.27, 19.7], [-6.96, 4.89, 19.48]], "largest_force_eV_per_A": 0.044}, "notes_on_the_results": {"warnings": ["The joined cell has rearranged, moving an atom of Ag in BaAg₂ by 1.6 Å, and another search could end elsewhere.", "In the joined cell, through much of the slab of BaAg₂, some distances between neighbours have changed by about 0.4 Å beyond any strain, so it may no longer have the structure that is named."]}, "run_times": ["structure search with the learned potential PET-MAD and D3 (192 atoms): 302 s on 16 vCPUs (AMD EPYC).", "r²SCAN+rVV10 relaxation of a slab in our DFT code, 2 runs (144 to 192 atoms): 162 to 478 s each on 16 vCPUs (AMD EPYC).", "r²SCAN+rVV10 single point of a slab in our DFT code (192 atoms): 328 s on 60 vCPUs (Intel Xeon).", "r²SCAN+rVV10 relaxation of a slab in our DFT code (48 atoms): 83 s on 16 vCPUs (Intel Xeon).", "r²SCAN+rVV10 single point of a slab in our DFT code (48 atoms): 178 s on 16 vCPUs (AMD EPYC).", "r²SCAN+rVV10 single point of a slab in our DFT code (144 atoms): 176 s on 16 vCPUs (AMD EPYC)."]}